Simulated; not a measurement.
{"formula": "C17H20O", "space_group": "Cc", "property": "electric field gradients and quadrupole couplings", "method": {"name": "r²SCAN+rVV10", "program": "dft", "known_error": "In our tests on 74 crystals, 83 quadrupole couplings of various elements lay typically 10% from the measured ones, and within 25% four times in five, though small ones can be far off."}, "notes": ["The gradients are for atoms at rest. Vzz is the tensor's principal value of largest size. A coupling is the size of eQVzz/h, for the isotope's tabulated quadrupole moment Q (Stone, IAEA, INDC(NDS)-0833, 2021). A site's number counts its element's sites in the structure's order.", "Our tests had no ²H. Where water or a CH₃, NH₃ or NH₄ group turns, a measured coupling is an average, and can be far smaller.", "The remaining notes are on the crystal's structure and ground state.", "In a crystal of molecules, the gap in r²SCAN+rVV10 was typically 35 to 45% narrower than by G₀W₀ in our tests."], "caution": "Some of these results are doubtful; see the notes after them.", "structure": {"cell": {"a": 16.682, "b": 10.108, "c": 7.537, "beta": 92.32}, "sites": [["C", "4a", 0, 0.02, 0], ["C", "4a", 0.0147, 0.2752, 0.862], ["C", "4a", 0.0242, 0.3932, 0.7431], ["C", "4a", 0.0686, 0.2165, 0.1767], ["C", "4a", 0.0733, 0.0959, 0.0616], ["C", "4a", 0.0845, 0.2298, 0.9783], ["C", "4a", 0.1332, 0.2412, 0.3179], ["C", "4a", 0.1657, 0.2724, 0.925], ["C", "4a", 0.1939, 0.3983, 0.9715], ["C", "4a", 0.2135, 0.1917, 0.8224], ["C", "4a", 0.2671, 0.4435, 0.915], ["C", "4a", 0.2869, 0.2369, 0.7648], ["C", "4a", 0.3137, 0.3631, 0.8104], ["C", "4a", 0.3667, 0.2413, 0.2805], ["C", "4a", 0.3729, 0.1006, 0.21], ["C", "4a", 0.4434, 0.2857, 0.3705], ["C", "4a", 0.4516, 0.0828, 0.1172], ["H", "4a", 0.0119, 0.0305, 0.3751], ["H", "4a", 0.0086, 0.2472, 0.2097], ["H", "4a", 0.0363, 0.4819, 0.8241], ["H", "4a", 0.0779, 0.3799, 0.6659], ["H", "4a", 0.1178, 0.195, 0.4434], ["H", "4a", 0.1271, 0.0359, 0.0807], ["H", "4a", 0.1423, 0.3468, 0.3432], ["H", "4a", 0.1579, 0.4609, 0.0542], ["H", "4a", 0.1906, 0.2006, 0.2794], ["H", "4a", 0.1928, 0.0927, 0.7879], ["H", "4a", 0.2887, 0.4596, 0.4543], ["H", "4a", 0.3233, 0.1734, 0.6845], ["H", "4a", 0.3194, 0.249, 0.3765], ["H", "4a", 0.3218, 0.0796, 0.1187], ["H", "4a", 0.3496, 0.3101, 0.173], ["H", "4a", 0.3704, 0.3988, 0.7642], ["H", "4a", 0.3703, 0.0303, 0.3201], ["H", "4a", 0.4556, -0.0166, 0.0611], ["H", "4a", 0.4529, 0.1528, 0.0058], ["H", "4a", 0.4824, 0.4457, 0.0964], ["O", "4a", 0.4316, 0.3963, 0.4725]], "relaxed_in": "r²SCAN+rVV10", "starting_structure": "a measured one from the Crystallography Open Database"}, "values": {"sites": {"C1": {"Vzz_1e21_V_per_m2": 4.03, "asymmetry": 0.2}, "C2": {"Vzz_1e21_V_per_m2": -1.16, "asymmetry": 0.49}, "C3": {"Vzz_1e21_V_per_m2": 0.54, "asymmetry": 0.48}, "C4": {"Vzz_1e21_V_per_m2": 1.77, "asymmetry": 0.2}, "C5": {"Vzz_1e21_V_per_m2": 1.79, "asymmetry": 0.63}, "C6": {"Vzz_1e21_V_per_m2": 1.77, "asymmetry": 0.87}, "C7": {"Vzz_1e21_V_per_m2": 0.69, "asymmetry": 0.17}, "C8": {"Vzz_1e21_V_per_m2": 2.62, "asymmetry": 0.41}, "C9": {"Vzz_1e21_V_per_m2": 2.8, "asymmetry": 0.25}, "C10": {"Vzz_1e21_V_per_m2": 2.64, "asymmetry": 0.27}, "C11": {"Vzz_1e21_V_per_m2": 3.28, "asymmetry": 0.02}, "C12": {"Vzz_1e21_V_per_m2": 2.92, "asymmetry": 0.21}, "C13": {"Vzz_1e21_V_per_m2": 3.08, "asymmetry": 0.07}, "C14": {"Vzz_1e21_V_per_m2": 0.55, "asymmetry": 0.67}, "C15": {"Vzz_1e21_V_per_m2": -0.45, "asymmetry": 0.82}, "C16": {"Vzz_1e21_V_per_m2": -3.11, "asymmetry": 0.69}, "C17": {"Vzz_1e21_V_per_m2": -0.48, "asymmetry": 0.61}, "H1": {"Vzz_1e21_V_per_m2": 2.62, "asymmetry": 0.07, "isotope": "2H", "quadrupole_coupling_size_MHz": 0.181, "highest_NQR_line_MHz": 0.139}, "H2": {"Vzz_1e21_V_per_m2": 2.83, "asymmetry": 0.08, "isotope": "2H", "quadrupole_coupling_size_MHz": 0.195, "highest_NQR_line_MHz": 0.15}, "H3": {"Vzz_1e21_V_per_m2": 2.69, "asymmetry": 0.03, "isotope": "2H", "quadrupole_coupling_size_MHz": 0.186, "highest_NQR_line_MHz": 0.141}, "H4": {"Vzz_1e21_V_per_m2": 2.72, "asymmetry": 0.02, "isotope": "2H", "quadrupole_coupling_size_MHz": 0.188, "highest_NQR_line_MHz": 0.142}, "H5": {"Vzz_1e21_V_per_m2": 2.79, "asymmetry": 0.02, "isotope": "2H", "quadrupole_coupling_size_MHz": 0.193, "highest_NQR_line_MHz": 0.146}, "H6": {"Vzz_1e21_V_per_m2": 2.85, "asymmetry": 0.08, "isotope": "2H", "quadrupole_coupling_size_MHz": 0.197, "highest_NQR_line_MHz": 0.152}, "H7": {"Vzz_1e21_V_per_m2": 2.78, "asymmetry": 0.03, "isotope": "2H", "quadrupole_coupling_size_MHz": 0.192, "highest_NQR_line_MHz": 0.145}, "H8": {"Vzz_1e21_V_per_m2": 2.88, "asymmetry": 0.06, "isotope": "2H", "quadrupole_coupling_size_MHz": 0.199, "highest_NQR_line_MHz": 0.152}, "H9": {"Vzz_1e21_V_per_m2": 2.81, "asymmetry": 0.04, "isotope": "2H", "quadrupole_coupling_size_MHz": 0.194, "highest_NQR_line_MHz": 0.147}, "H10": {"Vzz_1e21_V_per_m2": 2.89, "asymmetry": 0.06, "isotope": "2H", "quadrupole_coupling_size_MHz": 0.2, "highest_NQR_line_MHz": 0.153}, "H11": {"Vzz_1e21_V_per_m2": 2.9, "asymmetry": 0.05, "isotope": "2H", "quadrupole_coupling_size_MHz": 0.2, "highest_NQR_line_MHz": 0.153}, "H12": {"Vzz_1e21_V_per_m2": 2.89, "asymmetry": 0.06, "isotope": "2H", "quadrupole_coupling_size_MHz": 0.2, "highest_NQR_line_MHz": 0.153}, "H13": {"Vzz_1e21_V_per_m2": 2.73, "asymmetry": 0.03, "isotope": "2H", "quadrupole_coupling_size_MHz": 0.188, "highest_NQR_line_MHz": 0.143}, "H14": {"Vzz_1e21_V_per_m2": 2.75, "asymmetry": 0.02, "isotope": "2H", "quadrupole_coupling_size_MHz": 0.19, "highest_NQR_line_MHz": 0.143}, "H15": {"Vzz_1e21_V_per_m2": 2.66, "asymmetry": 0.03, "isotope": "2H", "quadrupole_coupling_size_MHz": 0.184, "highest_NQR_line_MHz": 0.139}, "H16": {"Vzz_1e21_V_per_m2": 2.9, "asymmetry": 0.05, "isotope": "2H", "quadrupole_coupling_size_MHz": 0.2, "highest_NQR_line_MHz": 0.153}, "H17": {"Vzz_1e21_V_per_m2": 2.74, "asymmetry": 0.02, "isotope": "2H", "quadrupole_coupling_size_MHz": 0.189, "highest_NQR_line_MHz": 0.143}, "H18": {"Vzz_1e21_V_per_m2": 2.72, "asymmetry": 0.02, "isotope": "2H", "quadrupole_coupling_size_MHz": 0.188, "highest_NQR_line_MHz": 0.142}, "H19": {"Vzz_1e21_V_per_m2": 2.71, "asymmetry": 0.02, "isotope": "2H", "quadrupole_coupling_size_MHz": 0.187, "highest_NQR_line_MHz": 0.141}, "H20": {"Vzz_1e21_V_per_m2": 2.65, "asymmetry": 0.07, "isotope": "2H", "quadrupole_coupling_size_MHz": 0.183, "highest_NQR_line_MHz": 0.14}, "O": {"Vzz_1e21_V_per_m2": 17.2, "asymmetry": 0.85, "Vzz_axis": "at 34° to its shortest bond (to C)", "isotope": "17O", "quadrupole_coupling_size_MHz": 10.7, "highest_NQR_line_MHz": 2.89}}}, "ground_state": {"method": "r²SCAN+rVV10", "program": "dft", "energy_above_hull_meV_per_atom": 155, "magnetic_order": "none"}, "notes_on_the_results": {"notes": ["By Löwdin's projections, O's p orbital along the axis of Vzz holds 1.25 electrons, and the two across it 1.73 each on average. These counts move charge from anions to cations, so they compare only between sites with like neighbours, and to about 0.03 electron. In our tests such counts followed large changes of a gradient, but not always those of about 10%.", "Where the asymmetry is near 1, Vzz's sign and axis say little."]}, "run_times": {"this_property": ["r²SCAN+rVV10 single point with electric field gradients (76 atoms, 72 k-points): 46 s on 16 vCPUs (Intel Xeon).", "r²SCAN+rVV10 single point (76 atoms, 72 k-points): 39 s on 16 vCPUs (AMD EPYC).", "Together these used 23 vCPU-minutes."]}}